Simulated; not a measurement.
{"formula": "CuP3O8", "space_group": "C2/m", "property": "Seebeck coefficient against doping and temperature", "of": {"carriers": "holes"}, "method": {"name": "Boltzmann equation at a constant relaxation time, on HSE06's bands with spin–orbit coupling, as our own script fitted them to its levels and r²SCAN's", "program": "The DFT code and BoltzTraP2 26.3.1", "known_error": "In our only tests with gaps over 1 eV in r²SCAN, on three oxides and TiCoSb, whose gaps reach 2.2 eV, it fell short of all 14 measured coefficients, typically by a third."}, "notes": ["BoltzTraP2 interpolated the bands from 188 k-points that symmetry leaves distinct, and misses further points near the edges by about 1 meV.", "Each mass is that of one parabolic band with as many holes and the same conductivity or Seebeck coefficient.", "The values without an axis are for grains of all orientations side by side. In so low a symmetry the axes are the conductivity's principal ones, which are found anew at each doping and temperature.", "While one sign of carrier conducts, the coefficient depends on how the relaxation time changes with energy, and not on its length. The second set of values has scattering in proportion to the density of states, which in doped crystals missed measurements by more, nearly always falling short, and sometimes had the wrong sign.", "Doping only moves the Fermi level in the static crystal's bands, which is crude at 10²¹ per cm³. Phonon drag and polarons are left out, and whether the crystal can be so doped or so heated isn't calculated.", "The remaining notes are on the crystal's structure and ground state.", "r²SCAN binds monovalent Cu in oxides too weakly against divalent Cu and the metal, by about 0.1 eV for each Cu atom in our test against measurement. So it makes Cu₂O unstable against CuO and Cu, though the real one is stable.", "r²SCAN puts Cu's and Ag's filled d levels too high, so such a compound's gap is typically 0.8 to 1.5 eV too narrow, and can close."], "caution": "Some of these results are doubtful; see the notes after them.", "values": {"net_doping_per_cm3": [1e+18, 1e+19, 1e+20, 1e+21], "seebeck_coefficient_microvolt_per_K": {"300 K": [801, 603, 404, 203], "600 K": [819, 621, 422, 219], "900 K": [823, 624, 426, 222]}, "seebeck_coefficient_with_scattering_by_density_of_states_microvolt_per_K": {"300 K": [798, 600, 402, 205], "600 K": [826, 627, 428, 226], "900 K": [829, 631, 432, 229]}, "seebeck_coefficient_by_axis_microvolt_per_K": {"best conducting": {"300 K": [810, 611, 412, 210], "600 K": [822, 623, 424, 221], "900 K": [823, 625, 426, 222]}, "second": {"300 K": [772, 573, 375, 174], "600 K": [802, 603, 404, 202], "900 K": [813, 615, 416, 213]}, "third": {"300 K": [817, 618, 420, 222], "600 K": [840, 642, 443, 241], "900 K": [839, 640, 442, 238]}}, "conductivity_over_relaxation_time_1e18_per_ohm_m_s": {"300 K": [0.0017, 0.017, 0.17, 1.6], "600 K": [0.0011, 0.011, 0.11, 1.0], "900 K": [0.0008, 0.008, 0.079, 0.75]}, "conductivity_over_relaxation_time_by_axis_1e18_per_ohm_m_s": {"best conducting": {"300 K": [0.0035, 0.035, 0.35, 3.4], "600 K": [0.0024, 0.024, 0.24, 2.2], "900 K": [0.0017, 0.017, 0.17, 1.6]}, "second": {"300 K": [0.0012, 0.012, 0.12, 1.0], "600 K": [0.00064, 0.0064, 0.064, 0.58], "900 K": [0.00044, 0.0044, 0.043, 0.4]}, "third": {"300 K": [0.00038, 0.0038, 0.038, 0.36], "600 K": [0.00029, 0.0029, 0.029, 0.28], "900 K": [0.00023, 0.0023, 0.023, 0.22]}}, "fermi_level_below_the_valence_band_top_eV": {"300 K": [-0.2, -0.14, -0.08, -0.01], "600 K": [-0.43, -0.31, -0.19, -0.07], "900 K": [-0.67, -0.5, -0.32, -0.13]}, "conductivity_mass_in_electron_masses": {"300 K": [17, 17, 17, 18], "600 K": [26, 26, 26, 27], "900 K": [35, 35, 36, 38]}, "seebeck_mass_in_electron_masses": {"300 K": [11, 11, 11, 9.9], "600 K": [6.2, 6.2, 6.2, 5.7], "900 K": [4.3, 4.3, 4.2, 3.9]}, "highest_power_factor_over_relaxation_time_1e10_W_per_m_K2_s": {"300 K": 6.5, "600 K": 4.9, "900 K": 3.7}, "doping_at_that_power_factor_per_cm3": {"300 K": 1e+21, "600 K": 1e+21, "900 K": 1e+21}, "seebeck_coefficient_at_that_power_factor_microvolt_per_K": {"300 K": 203, "600 K": 219, "900 K": 222}, "gap_of_these_bands_eV": 4.11}, "structure": {"cell": {"a": 7.655, "b": 4.846, "c": 8.036, "beta": 100.86}, "sites": [["Cu", "2a", 0, 0, 0], ["P", "2c", 0, 0, 0.5], ["P", "4i", 0.3156, 0, 0.3164], ["O", "4i", 0.2056, 0, 0.4593], ["O", "4i", 0.2182, 0, 0.1395], ["O", "8j", 0.0597, 0.2438, 0.6523]], "relaxed_in": "r²SCAN", "starting_structure": "a calculated one from the Open Quantum Materials Database"}, "ground_state": {"method": "r²SCAN", "program": "dft", "energy_above_hull_meV_per_atom": 77, "magnetic_order": "none"}, "notes_on_the_results": {"notes": ["The holes are so heavy that they may hop rather than move in bands, which the calculation assumes.", "The bands are r²SCAN's, corrected by a fit to HSE06's own levels at 68 k-points. Near the edges the fit misses a point that is left out of it by about 7 meV, on average.", "The bands have a gap of 4.11 eV, against a gap of 2.64 eV in r²SCAN with spin–orbit coupling.", "Within 0.3 eV of their top, the valence bands have maxima at the zone-boundary point k = (0.5, 0.5, −0.5) (one valley). Here k is in the reciprocal axes of the conventional cell. Valleys with a barrier of under 15 meV between them count as one.", "The highest power factor is sought among the dopings of 10¹⁷ to 10²¹ per cm³ that give the coefficient the carriers' own sign, and leave the Fermi level within 0.5 eV of the gap. At 300, 600 and 900 K it is still rising at one of those limits.", "The remaining notes are on the crystal's structure and ground state.", "The crystal's relaxation moved far from the starting structure."]}, "run_times": {"this_property": ["r²SCAN+SOC single point with band energies, 5 runs (12 atoms, 64 k-points): from 11 s (bands at 18 k-points) to 24 s (bands at 78 k-points) on 16 vCPUs (Intel Xeon), summing to 82 s.", "Gaussian-process model of a hybrid's correction to the bands, 4 runs: 1 to 2 s each on 4 vCPUs (Intel Xeon), summing to 7 s.", "HSE06+SOC single point with band energies, 3 runs (12 atoms, 36 k-points, light settings): from 71 s (bands at 21 k-points) to 2.1 min (bands at 17 k-points) on 16 vCPUs (Intel Xeon), summing to 5.4 min.", "BoltzTraP2, band interpolation and Boltzmann transport (12 atoms, 6 bands, 188 irreducible k-points): 6 s on 4 vCPUs (Intel Xeon).", "BoltzTraP2, band interpolation and search for valleys (12 atoms, 6 bands, 188 irreducible k-points): 3 s on 4 vCPUs (Intel Xeon).", "Together these used 1.8 vCPU-hours."]}}